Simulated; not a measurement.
{"formula": "YPd6Sn", "space_group": "P4/mmm", "property": "Bader charges", "method": {"name": "r²SCAN, with Bader's analysis of the density", "program": "our DFT code", "known_error": "In our tests on over 100 crystals, our DFT code's and VASP's mean charges of an element differed by 0.01 e in the median, and by about 0.3 e at most, in perchlorates, where our DFT code's match a calculation with all the electrons."}, "notes": ["Sites are numbered by element in the order of the structure's list, and are given only where an element's atoms differ by 0.05 e or more.", "A Bader charge is not an oxidation state: in a salt it's usually smaller, and in an alloy it also counts how the atoms share the space.", "Our own script averages the atoms' charges, and gives any maximum of the density on a bond between two like atoms of a non-metal or metalloid to those atoms.", "Electrons between the atoms, as in an electride, count as an atom's unless the density has a maximum there.", "The values leave out spin–orbit coupling."], "values": {"mean_charges_e": {"Y": 1.74, "Pd": -0.44, "Sn": 0.88}, "charges_of_unlike_sites_e": {"Pd1": -0.58, "Pd2": -0.27, "Pd3": -0.44}, "mean_basin_volumes_Å3": {"Y": 13.2, "Pd": 17.4, "Sn": 15.5}}, "structure": {"cell": {"a": 4.069, "c": 8.025}, "sites": [["Y", "1a", 0, 0, 0], ["Pd", "1c", 0.5, 0.5, 0], ["Pd", "1d", 0.5, 0.5, 0.5], ["Pd", "4i", 0, 0.5, 0.2595], ["Sn", "1b", 0, 0, 0.5]], "relaxed_in": "r²SCAN", "starting_structure": "a calculated one from the Alexandria database"}, "ground_state": {"method": "r²SCAN", "program": "our DFT code", "energy_above_hull_meV_per_atom": 4, "magnetic_order": "none"}, "run_times": {"this_property": ["Our DFT code, r²SCAN single point with Bader charges (8 atoms, 648 k-points): 20 s on 4 vCPUs (AMD EPYC)."]}}